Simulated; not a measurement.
{"formula": "KNpCl5", "space_group": "C2/c", "property": "band gap", "method": {"name": "HSE06, without phonons or spin–orbit coupling", "program": "dft", "known_error": "We have no test on such magnets, and in our tests on four magnetic dioxides of actinides HSE06 missed the measured gap by 0.3 eV on average."}, "notes": ["Spin–orbit coupling, which is left out, splits a partly filled f shell, and may change this gap markedly.", "Coordinates of k are in the reciprocal axes of the conventional cell.", "The remaining notes are on the crystal's structure and ground state.", "A partly filled 5f shell has several states in r²SCAN, and a calculation can end in one that is up to 0.1 eV per atom above the lowest, with another gap and another ranking of the magnetic orders.", "The ground state's moments on neptunium are the spins alone, without the orbital moments that spin–orbit coupling brings. The real moments on neptunium, and their order, may be quite different, or they may vanish.", "r²SCAN puts the filled 5f levels of neptunium too high and the empty ones too low, so the real gap may be much wider than r²SCAN's, as it was by 1.5 to 2 eV in our tests of three dioxides.", "r²SCAN+rVV10 can choose the wrong magnetic order, or give one to a crystal that really has none."], "caution": "The crystal's structure or ground state is in some doubt; see the notes after the results.", "values": {"band_gap_eV": 3.33, "gap_type": "indirect, but nearly direct", "valence_top_at": "zone-boundary point k = (0, 0, 0.5)", "conduction_bottom_at": "zone-boundary point k = (1, 0, −0.5)", "least_direct_gap_eV": 3.36, "least_direct_gap_at": "zone-boundary point k = (0, 0, 0.5)", "band_gap_with_spin_orbit_eV": null}, "structure": {"cell": {"a": 11.565, "b": 7.648, "c": 10.732, "beta": 113.95}, "sites": [["K", "4e", 0, 0.4853, 0.25], ["Np", "4a", 0, 0, 0], ["Cl", "4e", 0, 0.0612, 0.25], ["Cl", "8f", 0.1026, 0.3038, 1.0211], ["Cl", "8f", 0.214, 0.1459, 0.6241]], "relaxed_in": "r²SCAN+rVV10", "starting_structure": "a calculated one from the Alexandria database"}, "ground_state": {"method": "r²SCAN+rVV10", "program": "dft", "energy_above_hull_meV_per_atom": 45, "band_gap_eV": 1.59, "band_gap_with_spin_orbit_eV": 1.51, "magnetic_order": "antiferromagnetic"}, "notes_on_the_results": {"notes": ["HSE06 with spin–orbit coupling isn't set up here for magnets. The change that the coupling makes in r²SCAN+rVV10 would leave a gap of 3.25 eV, but what it does to this partly filled shell there needn't hold in HSE06.", "The remaining notes are on the crystal's structure and ground state.", "The crystal's relaxation moved far from the starting structure."]}, "run_times": {"this_property": ["HSE06 single point with band energies, 2 runs (14 atoms, 18 k-points, spin-polarised): 4.0 min (bands at 6 k-points) and 7.9 min (bands at 8 k-points) on 16 vCPUs.", "PBEsol+U single point, 2 runs (14 atoms, 9 k-points, spin-polarised): 21 s to 1.8 min each on 4 vCPUs (Intel Xeon).", "PBEsol+U search for the lowest filling of the orbitals (14 atoms, 9 k-points, spin-polarised, light settings): 3.6 min on 4 vCPUs (Intel Xeon).", "Together these used 3.5 vCPU-hours."]}}